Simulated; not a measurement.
{"formula": "K4CeY3S8", "space_group": "R-3m", "property": "refractive index and optical absorption", "method": {"name": "r²SCAN+rVV10 by independent particles, moved to HSE06's gap, without excitons, local fields, phonons or spin–orbit coupling", "program": "dft", "known_error": "We have no test on magnets, and in our tests on 54 other crystals with direct gaps over 1.2 eV, it missed the refractive index measured below the gap by 3% on average."}, "notes": ["Spin–orbit coupling, which is left out, splits a partly filled f shell, and may change the gap and this spectrum markedly.", "The onsets share the error of HSE06's gap. We have no test on such magnets, and in our tests on 44 magnetic insulators of 3d metals HSE06 missed the measured gap by 0.7 eV on average.", "The remaining notes are on the crystal's structure and ground state.", "r²SCAN leaves the 4f electron of trivalent Ce at the Fermi level, which can make an insulator a metal. A partly filled 4f shell has several states in r²SCAN, and a calculation can end in one that is up to 0.1 eV per atom above the lowest.", "Beside the open 4f shell of trivalent Ce, Eu or Yb, the gap in r²SCAN+rVV10 usually opens at the 4f levels, and was 4 to 8 times too narrow in our tests on five oxides.", "r²SCAN+rVV10 can choose the wrong magnetic order, or give one to a crystal that really has none."], "caution": "Some of these results are doubtful; see the notes after them.", "values": {"refractive_index_at_long_wavelengths": 2.0, "electronic_permittivity": 3.99, "refractive_index_at_589_nm": 2.05, "refractive_index_at_589_nm_by_polarisation": {"across c": 2.08, "along c": 1.99}, "birefringence_at_long_wavelengths": 0.083, "birefringence_at_589_nm": 0.095, "abbe_number": 26, "onset_of_direct_absorption_at_1_per_μm_eV": 3.16, "onset_above_band_gap_eV": 0.32, "onset_of_direct_absorption_at_10_per_μm_eV": 5.51, "direct_absorption_at_589_nm_per_μm": 0, "efficiency_of_an_ideal_solar_cell_0.5_μm_thick_by_direct_absorption_percent": 2.7}, "structure": {"cell": {"a": 8.149, "c": 21.798}, "sites": [["K", "3a", 0, 0, 0], ["K", "9e", 0.5, 0, 0], ["Ce", "3b", 0, 0, 0.5], ["Y", "9d", 0.5, 0, 0.5], ["S", "6c", 0, 0, 0.2346], ["S", "18h", 0.1624, 0.8376, 0.0979]], "relaxed_in": "r²SCAN+rVV10", "starting_structure": "a calculated one from the Alexandria database"}, "ground_state": {"method": "r²SCAN+rVV10", "program": "dft", "energy_above_hull_meV_per_atom": 5, "magnetic_order": "ferromagnetic", "kind_of_order_is_decided_in_this_method": false}, "notes_on_the_results": {"notes": ["Every transition is moved up by 2.16 eV, which makes the least direct gap 2.84 eV, as in HSE06. That is also its band gap. The calculated cell is nearly 4 copies of a smaller one, whose bands it folds together, so the least direct gap here may be an indirect gap of that smaller cell.", "The transition across r²SCAN+rVV10's least direct gap, at Γ in this cell's folded zone, is weak: its Kane energy 2|p|²/m is 0.03 eV, as a mean over polarisations (0.05 across c and 0.00 along c). That is summed over the 2 transitions within about 0.03 eV of the lowest. The first transition at that point whose mean Kane energy is 1 eV or more lies 2.51 eV higher.", "Direct absorption that is under 1 per μm, but can still matter in a thick piece, begins at the least direct gap of 2.84 eV.", "Some polarisation reaches 1 per μm at 3.13 eV, but from 4.25 to 5.32 eV none does, and only at 5.36 eV do they all. By axis, it is first reached at 3.13 eV across c and 5.36 eV along c. In between, the strongest absorption falls back to 0.23 per μm, at 4.77 eV.", "Up to 10 eV, the mean ε₂, smoothed by 0.1 eV, has peaks of 6.3 at 6.2 eV and 7.3 at 8.9 eV.", "Sunlight (AM1.5G) offers 2.8 mA/cm² above the band gap of 2.84 eV, of which a film 500 nm thick on a mirror, with no reflection at its front, absorbs 1.2. With only the radiative loss of a perfect absorber with that gap, a film's efficiency would be 2.7%. That is as uncertain as the absorption near the edge.", "The shift exceeds the gap that it corrects, so the strength of the absorption near the edge is uncertain. Where that absorption is strong, the index is uncertain too, even at long wavelengths. In a magnet one shift for all transitions is crude, and those within an ion's own shell, which colour many such crystals, are missing. r²SCAN+rVV10 misplaces the f levels of Ce, so the transitions from or to them are unreliable.", "A weaker band lies below the main absorption, and the onset at 1 per μm may be either's.", "The remaining notes are on the crystal's structure and ground state.", "The magnetic order is undecided, since the lowest states are too close to rank with confidence. The spins lie 8.1 Å or more apart and hardly couple, so they would be paramagnetic at all but the lowest temperatures."]}, "run_times": {"this_property": ["HSE06 single point with band energies (16 atoms, 16 k-points, bands at 4 k-points, spin-polarised): 3.0 min on 16 vCPUs (Intel Xeon).", "r²SCAN+rVV10 single point with independent-particle optics, 2 runs (16 atoms, 128 k-points, spin-polarised): 51 s (1 k-point for the optics, 52 empty bands) and 8.7 min (103 empty bands, k·p interpolation between the k-points) on 16 vCPUs (Intel Xeon).", "Together these used 3.3 vCPU-hours."]}}